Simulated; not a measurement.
{"formula": "CaBiO2Cl", "space_group": "P2_1/m", "property": "lattice thermal conductivity", "of": {"temperature_K": 300}, "method": {"name": "the phonons' Boltzmann equation with three-phonon, four-phonon and isotope scattering, and wave-like tunnelling between branches, on forces from r²SCAN", "program": "The DFT code, phono3py 4.13 and FourPhonon 1.3, with our own scripts for the force constants", "known_error": "In our test of r²SCAN near 300 K on 44 crystals that are bonded in three dimensions, it lay typically 13% above single crystals' measured values and 50% above polycrystals', and one in ten was off by a factor of 2."}, "notes": ["The crystal is taken as perfectly ordered, and any mixing of its elements on one kind of site, as in a solid solution, would usually lower the conductivity, and greatly if their masses differ widely.", "The conductivity is a mean over directions, for the perfect lattice as it is at 0 K, whether or not that survives to this temperature.", "The force constants were fitted to the forces in 142 randomly displaced supercells, with Born charges found by perturbation theory with r²SCAN.", "The strongest bonds set the cubic forces' share, which says little of a loosely held atom.", "The carriers' medians are weighted by the heat that each mode carries, and that of the free path needn't be the product of the other two. These medians follow whichever modes still carry the heat, so more scattering can raise them.", "The carriers' speed along a direction is only its part that way, and the figures that name no direction are of the mean.", "Branches are counted from the lowest at each wavevector.", "The phonons' mesh has 945 wavevectors, and a listed mode's share of the heat is that of all its equivalent wavevectors together. The modes nearest Γ also stand for the longer waves that the mesh misses, so their shares, and those of the lowest frequencies, depend on the mesh.", "Tunnelling between branches is in the conductivity, and is left out of the shares of the heat and of the medians.", "Wavevectors q are in the reciprocal axes of the conventional cell.", "The vibrations are calculated without spin–orbit coupling, which can shift them with such heavy atoms.", "The remaining notes are on the crystal's structure and ground state.", "With spin–orbit coupling a gap in r²SCAN is usually too narrow, so it needn't be nearer the real one than the gap without."], "caution": "Some of these results are doubtful; see the notes after them.", "structure": {"cell": {"a": 6.432, "b": 4.106, "c": 7.758, "beta": 104.89}, "sites": [["Ca", "2e", 0.1727, 0.25, 0.4219], ["Bi", "2e", 0.1769, 0.25, 0.9076], ["O", "2e", 0.9725, 0.25, 0.098], ["O", "2e", 0.9906, 0.25, 0.6454], ["Cl", "2e", 0.5593, 0.25, 0.3187]], "relaxed_in": "r²SCAN", "starting_structure": "a calculated one from the Materials Project"}, "values": {"conductivity_W_per_m_K": 3.1, "conductivity_by_axis_W_per_m_K": {"a": 1.6, "b": 5.0, "c": 2.9}, "principal_conductivities_W_per_m_K": [1.4, 2.9, 5.0], "isotopically_pure_conductivity_W_per_m_K": 3.1, "conductivity_in_100_nm_grains_W_per_m_K": 2.3, "conductivity_by_axis_within_one_100_nm_grain_W_per_m_K": {"a": 1.0, "b": 4.2, "c": 1.9}, "frequency_below_which_heat_is_carried_in_100_nm_grains_cm-1": {"50%": 56, "90%": 340}, "percent_of_heat_by_the_lowest_three_branches_in_100_nm_grains": 61, "lattice_thermal_diffusivity_mm2_per_s": 1.7, "isochoric_heat_capacity_MJ_per_m3_K": 1.8, "heat_carriers": {"median_free_path_nm": 17, "median_speed_km_per_s": 2.0, "median_lifetime_ps": 8.8, "percent_of_heat_capacity_that_carries_half_the_heat": 1.9}, "heat_carriers_along_the_best_direction": {"median_speed_km_per_s": 1.8, "median_lifetime_ps": 6.4, "percent_of_heat_capacity_that_carries_half_the_heat": 2.9}, "heat_carriers_along_the_worst_direction": {"median_speed_km_per_s": 1.4, "median_lifetime_ps": 26, "percent_of_heat_capacity_that_carries_half_the_heat": 0.24}, "frequency_below_which_heat_is_carried_cm-1": {"50%": 43, "90%": 276}, "percent_of_heat_by_frequency_cm-1": {"0 to 50": 56, "50 to 100": 20, "100 to 150": 7, "150 to 200": 3, "200 to 250": 3, "250 to 300": 2, "300 to 350": 3, "350 to 400": 3, "over 400": 4}, "percent_of_heat_by_branch": {"1": 25, "2": 26, "3": 20, "4": 2, "5": 1, "6": 2, "7 to 30": 24}, "modes_that_carry_the_most_heat": [{"branch": 3, "at": "q = (0, 0, 1/7)", "equivalent_wavevectors": 2, "frequency_cm-1": 27, "speed_km_per_s": 4.1, "lifetime_ps": 43, "percent_of_heat": 2.2}, {"branch": 3, "at": "q = (0, 1/15, 0)", "equivalent_wavevectors": 2, "frequency_cm-1": 24, "speed_km_per_s": 4.2, "lifetime_ps": 39, "percent_of_heat": 1.7}, {"branch": 2, "at": "q = (0, 0, 1/7)", "equivalent_wavevectors": 2, "frequency_cm-1": 18, "speed_km_per_s": 2.9, "lifetime_ps": 65, "percent_of_heat": 1.6}, {"branch": 3, "at": "q = (1/9, 0, 0)", "equivalent_wavevectors": 2, "frequency_cm-1": 19, "speed_km_per_s": 3.0, "lifetime_ps": 63, "percent_of_heat": 1.6}, {"branch": 3, "at": "q = (1/9, 1/15, 0)", "equivalent_wavevectors": 4, "frequency_cm-1": 27, "speed_km_per_s": 3.5, "lifetime_ps": 26, "percent_of_heat": 1.6}, {"branch": 1, "at": "q = (1/9, 0, 0)", "equivalent_wavevectors": 2, "frequency_cm-1": 7, "speed_km_per_s": 1.5, "lifetime_ps": 250, "percent_of_heat": 1.5}, {"branch": 2, "at": "q = (0, 1/15, 0)", "equivalent_wavevectors": 2, "frequency_cm-1": 17, "speed_km_per_s": 3.0, "lifetime_ps": 60, "percent_of_heat": 1.4}, {"branch": 2, "at": "q = (1/9, 0, −1/7)", "equivalent_wavevectors": 2, "frequency_cm-1": 21, "speed_km_per_s": 2.8, "lifetime_ps": 58, "percent_of_heat": 1.3}], "heat_capacity_weighted_anharmonic_linewidth_percent_of_frequency": 3.4, "cubic_forces_at_classical_thermal_displacements_percent_of_harmonic": 18, "four_phonon_percent_of_heat_carrying_phonons_scattering": 10, "tunnelling_percent_of_conductivity": 6}, "ground_state": {"method": "r²SCAN", "program": "dft", "energy_above_hull_meV_per_atom": 0, "magnetic_order": "none"}, "notes_on_the_results": {"notes": ["The direction of the lowest principal value lies 3° from the normal to b and c.", "The conductivity would be 11% higher without four-phonon scattering, and 1% lower in the relaxation-time approximation.", "Our own correction for the longest sound waves, which phono3py's mesh samples poorly, gives 10% of the conductivity.", "The grains' walls are taken to scatter every phonon. The conductivity in grains includes 0.20 W/(m K) of tunnelling, which was calculated again with the walls' scattering added to the modes' widths. The values by axis within one grain include tunnelling.", "Tunnelling isn't calculated again for the mean values without four-phonon scattering and with one isotope of each element, but is held at 0.20 W/(m K).", "By the fitted force constants, the lowest optical mode at Γ is 70 cm⁻¹, moving the atoms mostly along b, with 84% of its kinetic energy on Cl and 16% on Bi; and the lowest mode of the waves that double the cell, at q = (1/2, 0, 0), is 19 cm⁻¹, moving the atoms mostly along b, with 76% of its kinetic energy on Bi and 11% on Ca. Under 40 cm⁻¹ the fit can be off by tens of cm⁻¹, and can hide a weak instability. A mode can be low because its atoms are heavy, so these shares needn't show which atom is held most loosely.", "A separate calculation of its harmonic spectrum, by frozen waves, found no imaginary mode at its own wavevectors.", "The remaining notes are on the crystal's structure and ground state.", "Without spin–orbit coupling, a wide gap in r²SCAN of an oxide of Bi is typically within about 10% of the measured edge of absorption."]}, "run_times": {"this_property": ["Drawing of randomly displaced supercells: 2 s on 4 vCPUs (AMD EPYC).", "r²SCAN single point, 124 runs: from 11 s (30 atoms, 4 k-points) to 33 s (40 atoms, 2×2×2 k-mesh) on 4 vCPUs (AMD EPYC), summing to 44 min.", "r²SCAN single point, 22 runs (50 atoms): from 9 s (6 k-points) to 14 s (2×2×2 k-mesh) on 16 vCPUs (AMD EPYC), summing to 4.4 min.", "r²SCAN DFPT permittivity and Born charges with their ground state (10 atoms, 50 k-points, further k-points of its own for the field's response): 11 s on 16 vCPUs (AMD EPYC).", "phono3py and FourPhonon, phonon Boltzmann transport with three-phonon scattering and randomly sampled four-phonon processes, after a fit of force constants to given forces (10 atoms, 945 three-phonon q-points): 6.3 min on 16 vCPUs (AMD EPYC).", "Together these used 5.8 vCPU-hours."]}}